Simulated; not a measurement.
{"formula": "C3H5N9", "space_group": "P-1", "property": "band gap", "method": {"name": "HSE06, without phonons or spin–orbit coupling, but for the values that name the coupling", "program": "dft", "known_error": "In our tests on crystals of molecules or rare-gas atoms, HSE06's gap was 2 to 4.6 eV narrower than our G₀W₀'s and 3.8 narrower than one measured band gap, though 0.3 above one edge of absorption."}, "notes": ["Coordinates of k are in the reciprocal axes of the conventional cell."], "structure": {"cell": {"a": 4.883, "b": 5.846, "c": 11.755, "alpha": 99.2, "beta": 88.46, "gamma": 104.51}, "sites": [["C", "2i", 0.0083, 0.1161, 0.1599], ["C", "2i", 0.176, 0.9598, 0.3848], ["C", "2i", 0.1888, 0.0065, 0.7568], ["H", "2i", 0.2431, 0.7107, 0.9298], ["H", "2i", 0.2112, 0.3185, 0.3966], ["H", "2i", 0.2751, 0.8757, 0.6996], ["H", "2i", 0.3666, 0.1393, 0.8015], ["H", "2i", 0.4503, 0.2292, 0.483], ["N", "2i", 0.0437, 0.1293, 0.6908], ["N", "2i", 0.0525, 0.75, 0.9135], ["N", "2i", 0.0807, 0.5767, 0.3547], ["N", "2i", 0.0979, 0.3723, 0.7084], ["N", "2i", 0.1823, 0.3377, 0.0305], ["N", "2i", 0.2559, 0.7737, 0.4136], ["N", "2i", 0.2786, 0.1177, 0.1497], ["N", "2i", 0.2894, 0.1895, 0.4233], ["N", "2i", 0.3783, 0.2565, 0.0694]], "relaxed_in": "r²SCAN+rVV10", "starting_structure": "a measured one from the Crystallography Open Database"}, "values": {"band_gap_eV": 4.53, "gap_type": "indirect", "valence_top_at": "zone-boundary point k = (0.5, −0.5, 0)", "conduction_bottom_at": "zone-boundary point k = (0, 0, 0.5)", "least_direct_gap_eV": 4.67, "least_direct_gap_at": "zone-boundary point k = (0, 0, 0.5)", "band_gap_with_spin_orbit_eV": 4.53}, "ground_state": {"method": "r²SCAN+rVV10", "program": "dft", "energy_above_hull_meV_per_atom": 284, "band_gap_eV": 3.5, "magnetic_order": "none"}, "notes_on_the_results": {"notes": ["Spin–orbit coupling doesn't change the gap in r²SCAN on this structure, and so is taken not to change HSE06's."]}, "run_times": {"this_property": ["HSE06 single point with band energies (34 atoms, 18 k-points, bands at 6 k-points): 13 s on 16 vCPUs (AMD EPYC).", "r²SCAN single point, 2 runs (34 atoms): 5 s (32 k-points) and 12 s (144 k-points) on 16 vCPUs (AMD EPYC).", "r²SCAN single point with band energies, 2 runs (34 atoms, 32 k-points): 9 s (bands at 45 k-points) and 14 s (bands at 152 k-points) on 16 vCPUs (AMD EPYC).", "r²SCAN+SOC single point with band energies (34 atoms, 32 k-points, with a search for the band edges over many further k-points): 18 s on 16 vCPUs (AMD EPYC).", "Together these used 19 vCPU-minutes.", "Of these, the runs added for a study of the band edges with spin–orbit coupling (methods run: r²SCAN, r²SCAN+SOC) used 15 vCPU-minutes.", "A calculation may also rest on runs that weren't added for it."]}}